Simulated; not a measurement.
{"formula": "YNbFe2", "space_group": "P4/mmm", "property": "Bader charges", "method": {"name": "r²SCAN, with Bader's analysis of the density", "program": "our DFT code", "known_error": "In our tests on over 100 crystals, our DFT code's and VASP's mean charges of an element differed by 0.01 e in the median, and by about 0.3 e at most, in perchlorates, where our DFT code's match a calculation with all the electrons."}, "notes": ["Sites are numbered by element in the order of the structure's list, and are given only where an element's atoms differ by 0.05 e or more.", "A range is over the atoms of one site, which the magnetic order or its distortion makes unlike.", "A Bader charge is not an oxidation state: in a salt it's usually smaller, and in an alloy it also counts how the atoms share the space.", "Our own script averages the atoms' charges, and gives any maximum of the density on a bond between two like atoms of a non-metal or metalloid to those atoms.", "Electrons between the atoms, as in an electride, count as an atom's unless the density has a maximum there.", "The remaining notes are on the crystal's structure and ground state.", "r²SCAN puts the magnetic metals Cr, Fe and Co too low in energy beside many of their compounds, so one that has been made can seem unstable, most of all where that element is among its competing phases.", "r²SCAN can give a metal moments that are too large, or that the real one lacks, and can choose the wrong order."], "caution": "The crystal's structure or ground state is in some doubt; see the notes after the results.", "structure": {"cell": {"a": 3.293, "c": 6.621}, "sites": [["Y", "1a", 0, 0, 0], ["Nb", "1b", 0, 0, 0.5], ["Fe", "2h", 0.5, 0.5, 0.308]], "relaxed_in": "r²SCAN", "starting_structure": "a calculated one from the Alexandria database"}, "values": {"mean_charges_e": {"Y": 1.38, "Nb": 0.68, "Fe": -1.03}, "charges_of_unlike_sites_e": {"Nb": {"from": 0.64, "to": 0.72}}, "mean_basin_volumes_Å3": {"Y": 16.7, "Nb": 16.1, "Fe": 19.5}}, "ground_state": {"method": "r²SCAN", "program": "our DFT code", "energy_above_hull_meV_per_atom": 199, "magnetic_order": "antiferromagnetic", "kind_of_order_is_decided_in_this_method": false}, "notes_on_the_results": {"notes": ["The remaining notes are on the crystal's structure and ground state.", "The magnetic order is undecided, since the lowest states are too close to rank with confidence.", "In its magnetic order, a distortion strains the crystal by up to 0.4% and shifts atoms by up to 0.02 Å, which is averaged out in the structure that is given."]}, "run_times": {"this_property": ["Our DFT code, r²SCAN single point with Bader charges (16 atoms, 768 k-points, spin-polarised): 2.0 min on 16 vCPUs (Intel Xeon)."]}}